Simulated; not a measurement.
{"formula": "AgAlTe2", "space_group": "I-42d", "property": "point defect", "of": {"defect": "Te on Al's site"}, "method": {"name": "HSE06 supercell at one k-point, with the atoms held where r²SCAN+rVV10 left them after a search in PBEsol, and corrected for its size", "program": "VASP 6.6.1, with our DFT code for the band gap and the permittivities, and pydefect 0.10.1 for the correction", "known_error": "This sort of defect wasn't checked systematically, but donors' levels deeper than 0.1 eV were 0.3 eV from measured ones on average, and anion vacancies' 0.5 eV."}, "notes": ["Charges from +3 to −3 were calculated, in a supercell of 48 atoms whose images lie 11.7 Å apart. There, at one mean-value k-point, away from Γ, VASP relaxed 24 defect structures with PBEsol, and then, with r²SCAN+rVV10, the best at each charge that the defect held. A relaxation stops, often at its first step in the second functional, once it is predicted to gain under 4 meV more in the first or 8 meV in the second, and that gain is counted. One that runs out of steps may have up to 50 meV left. The size correction (after Kumagai and Oba) uses a static permittivity of 9.3 to 9.4 by axis.", "Only the nearest neighbours are listed, so longer bonds may be left out.", "The remaining notes are on the crystal's structure and ground state.", "r²SCAN+rVV10 puts Cu's and Ag's filled d levels too high, so such a compound's gap is typically 0.6 to 1.1 eV too narrow, and can close.", "With spin–orbit coupling a gap in r²SCAN+rVV10 is usually too narrow, so it needn't be nearer the real one than the gap without."], "caution": "Some of these results are doubtful; see the notes after them.", "structure": {"cell": {"a": 6.344, "c": 12.019}, "sites": [["Ag", "4a", 0, 0, 0], ["Al", "4b", 0, 0, 0.5], ["Te", "8d", 0.2706, 0.25, 0.125]], "relaxed_in": "r²SCAN+rVV10", "starting_structure": "a measured one from the Crystallography Open Database"}, "values": {"host_band_gap_eV": 2.12, "stable_charges": [1, 0, -1, -3], "further_charges_may_be_stable": true, "transition_levels": [{"charges": "+1/0", "above_valence_band_eV": 0.59, "below_conduction_band_eV": 1.52}, {"charges": "0/-1", "above_valence_band_eV": 0.88, "below_conduction_band_eV": 1.23}, {"charges": "-1/-3", "above_valence_band_eV": 1.84, "below_conduction_band_eV": 0.27}]}, "ground_state": {"method": "r²SCAN+rVV10", "program": "our DFT code", "energy_above_hull_meV_per_atom": 0, "magnetic_order": "none"}, "notes_on_the_results": {"notes": ["VASP then ran HSE06 on seven of the defect's structures and on the perfect cell, with the atoms held. Those are the states that were stable in r²SCAN or might become so, and the hybrid hasn't tested any other charge. The valence-band top is the perfect cell's highest level, moved by r²SCAN's step from its k-point to the true top, and the gap of 2.1 eV is HSE06's by our DFT code. These values leave out spin–orbit coupling, which narrows the ground state's gap by 0.16 eV.", "As the Fermi level rises through the gap, the defect's charge goes from +1 to 0, then −1, then −3. (+1/0) lies 0.59 eV above the valence-band top and 1.52 eV below the conduction-band bottom. (0/−1) lies 0.88 eV above the valence-band top and 1.23 eV below the conduction-band bottom. (−1/−3) lies 1.84 eV above the valence-band top and 0.27 eV below the conduction-band bottom. It takes more than one electron at once, but there the charge −2 lies 0.09 eV higher, so near that a negative U isn't shown.", "Counting from the valence-band top, the study from r²SCAN+rVV10's energies, in the same gap, has (+1/0) at 0.54 eV; (0/−1) at 0.97 eV; (−1/−2) at 1.75 eV; (−2/−3) at 1.82 eV.", "At a charge of +1, it has 4 Te at 2.93 Å, where Al had 4 Te at 2.62 Å. At a charge of 0, with one unpaired electron and 71% of the atoms' spin on two Te, it has 4 Te at 2.89 to 3.37 Å, where Al had 4 Te at 2.62 Å, and lies 0.9 Å off the site. At a charge of −1, it has 3 Te at 2.89 to 2.95 Å, where Al had 4 Te at 2.62 Å, and lies 1.2 Å off the site, and one Te atom has moved 0.8 Å away from the defect's site. At a charge of −3, it has 1 Al at 2.60 Å, 1 Te at 2.85 Å and 1 Ag at 2.90 Å, where Al had 4 Te at 2.62 Å, and lies 1.9 Å off the site, and one Te atom has moved 1.7 Å away from the defect's site.", "That near the conduction-band bottom, and at so high a charge, (−1/−3) may not lie in the gap at all, given the error of the correction for the cell's size."]}, "run_times": {"this_property": ["Our DFT code, r²SCAN single point, 2 runs (8 atoms): 4 s (36 k-points) and 7 s (147 k-points) on 4 vCPUs (AMD EPYC).", "Our DFT code, r²SCAN single point with band energies, 3 runs (8 atoms): from 6 s (36 k-points, bands at 3 k-points) to 15 s (36 k-points, bands at 49 k-points) on 4 vCPUs (AMD EPYC), summing to 27 s.", "Our DFT code, HSE06 single point with band energies (8 atoms, 75 k-points, bands at 4 k-points): 1.8 min on 16 vCPUs (AMD EPYC).", "Our DFT code, r²SCAN DFPT Γ-point phonons, permittivity and Born charges with their ground state (8 atoms, 75 k-points, 6×6×6 k-mesh for the density and further k-points of its own for the field's response): 60 s on 16 vCPUs (AMD EPYC).", "pydefect, finite-size charge corrections, 40 runs: 2 s each on 4 vCPUs, summing to 80 s.", "Its runs, timed or not, include those on the perfect crystal, and the semilocal search for the defect's structures."]}}